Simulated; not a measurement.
{"defect": "a dangling bond on Si, backed by three Si", "passivant": "F", "place": "1.0 Å into the Si from interface 2, Si(001) under Si₂N₂O", "stack": "Si₂N₂O on Si(001)", "series": ["one dangling bond's passivants (at H120, a dangling bond on Si, backed by three Si) in a stack of Si₂N₂O on Si(001), by the passivant", "F on the dangling bonds in a stack of Si₂N₂O on Si(001)"], "model": "The clean cell has 244 atoms and is 11.5 × 11.5 Å in the plane. It repeats 18 Å of Si and 10 Å of amorphous Si₂N₂O, with no vacuum. In the plane the Si has r²SCAN's lattice constant (a = 5.444 Å). The film is one small, fully bonded network of about 2.9 g/cm³, which stands in for the glass. The channel's atoms with one, two and three bonds to O or N number 2, 6 and 1 at interface 1, and 2, 6 and 1 at interface 2. The cell is one of 48 networks that were annealed by switching bonds under a model of springs, with eight H atoms on chosen sorts of site. The learned potential PET-MAD relaxed the lowest, and r²SCAN chose among eight for a low energy, a clean gap, a small field in the channel and a usual density. The first choice broke bonds as it aged, and this is a later one. The cell was aged until 47 anneals and pushes with PET-MAD proposed nothing that r²SCAN put 0.01 eV lower. r²SCAN then relaxed its atoms and its period. A real interface has many local structures, and this is only one.", "method": "Plane-wave PAW DFT in our DFT code, with waves that fade out about a cutoff of 510 eV and end at 561, the one k-point (¼, ¼, ¼) and 0.01 eV of Gaussian smearing. The meta-GGA r²SCAN and the screened hybrid HSE06 each relaxed all the atoms, at a fixed lattice. The learned potential PET-MAD, which knows no charge, relaxed 12 starts of the bare defect and 40 with the passivant, and proposed their forms. Rough neutral single points, and then the relaxed states' orbitals, suggested which charges could be stable with the Fermi level between about -1.6 and 2.7 eV on HSE06's scale below. No charge past ±4 was tried, nor past ±2 in a cell that differs from the clean one only by an O atom or an added H. r²SCAN relaxed the likeliest forms, and any that were built by rule, with the charge +1, 0 or −1 when bare and 0 with the passivant. In each charge that the passivated one held, it also relaxed any new form among the lowest two that another learned potential found from those forms and 32 or more distortions. For the passivated defect that search had two rounds, whose starts and forms are counted together, repeats included. The second had more and other distortions, and handed up to twice as many forms to r²SCAN. HSE06 relaxed the lowest of them, and further starts. Each charge's lowest state was then solved again with a free spin and a search for lower electronic states. A charge counts only if it stays at the defect, and its periodic images are removed by this study's own solution of Komsa and Pasquarello's model for layered dielectrics. The single points are only of the charges that HSE06 holds. So small a cell can't show a shallow level. A layer's band edges are calculated apart, in the same functional on a k-mesh, and lined up by the potential at its inner atoms. They are the bulk material's, and lack a thin layer's confinement, though a monolayer's are those of the lone sheet. A crystal's have r²SCAN's shift from spin–orbit coupling, which nothing else has, and a glass's lie in the tails of its bands. No energy has vibrations or temperature.", "known_errors": "Against 10 measured activation energies of H₂'s reaction with dangling bonds and of the H's loss, with zero-point terms, HSE06 was 0.35 eV off on average (16% of their size). That missed our marks, but beat predicting no change between like cases. The others' mean misses were: HISS 0.36 eV (17%), r²SCAN 0.39 eV (18%). At the Si and Ge of a channel, its barriers counted from H₂ in the gas were on average 0.33 eV too low (21%), and its energies to free an H atom 0.48 eV too high (18%). Some of the measured barriers count from H₂ dissolved in the oxide, which could move that first error by 0.1 eV (6%) either way. Those are all in Si, SiGe, SiC or SiO₂, and no other material's, passivant's or step's energy was checked. r²SCAN's anharmonic X–H stretches were on average 2.6% from 12 measured ones, some of them on free surfaces. That failed our check, as it did no better between like cases than predicting no change. Against 10 measured levels of dangling bonds at Si and SiC under SiO₂, HSE06 was 0.58 eV off on average (28% of the gap). That failed our check, as it did no better between like cases than predicting no change. On Si its +1/0 levels were on average 0.31 eV too low (28%), and its 0/−1 levels 0.13 eV too high (12%). On SiC those of a C adatom over a second-layer C, which may not be the measured centre, were 2.01 eV too high (62%). Against 46 measured levels of main-group defects in bulk crystals, placed in the middle of such stacks' channels, HSE06 gave a value for 43, and was 0.13 eV off on average (7% of the gap). That missed our marks, but beat predicting no change between like cases. Against 24 measured levels of transition metals placed likewise, HSE06 was 0.18 eV off on average (13% of the gap). That passed our check. Against 9 measured levels in insulators, which are less surely assigned, HSE06 gave a value for 7, and was 0.54 eV off on average (8% of the insulator's calculated gap), mostly too low. That missed our marks, but beat predicting no change between like cases. Against 36 measured valence offsets at insulators, HSE06 was 0.73 eV off on average (36% of their size), mostly too low. That missed our marks, but beat predicting no change between like cases. HSE06's isotropic hyperfine couplings were a median of 22% from 9 measured ones. That missed our marks, but beat predicting no change between like cases. A 4×4 k-mesh moved r²SCAN's formation energies of seven defects by up to 0.03 eV (about 1%) in a stack on Si that is 12 Å wide, and a Si vacancy's by 0.18 eV (about 5%) in one of 11 Å. The search for forms had one round unless the method says two, and it can miss a lower one, above all in a glass. After one round, a harder search put some charge over 0.1 eV lower in r²SCAN in 18 of 70 random defects, by 0.55 eV on average (19% of those formation energies) and up to 1.3. After two, a third round did so in 8 of 50 others, by 0.47 eV on average (23% of those formation energies) and up to 1.0. A state with fewer than two unpaired electrons had our DFT code's light search for lower electronic states, and its standard one lowered none of 180 such states. In 139 defects, VASP's r²SCAN levels on the same structures differed by 0.02 eV on average (0.8% of the first layer's HSE06 gap). In 73 cases drawn at random, a wider search from another seed found a passivated form over 0.1 eV lower in r²SCAN for 21, by up to 3.44 eV (74% of its binding energy). In 69 cases, VASP's r²SCAN binding energy on the same structures differed by 0.03 eV on average (0.5%).", "notes": ["The stack was built round an H atom at this site, so a larger passivant may have less room than one that was there as the insulator grew.", "In each charge the search preferred forms in which the passivant stays as a cap on that atom. One with other bonds can be lower.", "The lone interstitial: In HSE06's charge +1 it brings the new bonds Si55–F245 and Si65–F245. In HSE06's charge −1 it brings the new bond Si58–F245.", "Bare: At a level outside the gap of Si, one of the two charges would in time give its carrier to those bands. It stays at the defect here, since this thin cell's gap is wider or its own atoms hold it.", "With the passivant: No other charge was run, as no form had an orbital at the defect that could take one in that range. This cell can't show a shallow level."], "conventions": "Edges, levels and orbitals count from each functional's own valence edge of Si, where that layer comes nearest to the bare defect, though a lone interstitial inside that layer counts from the edge at its own place. A built-in field makes that edge vary with depth, which moves any energy that changes the charge. A binding energy is what it takes to remove the passivant, and a reaction energy is negative where passivation gives energy off. An energy at an edge or at mid-gap has the Fermi level there in Si, and each defect in its lowest held charge. Atoms keep their numbers in the clean stack, added ones follow those, and z runs across the layers. Each near atom is at its periodic image nearest the defect, so a bond may cross the cell's edge. An IAO charge is an atom's charge in our DFT code's intrinsic atomic orbitals.", "band_edges_eV": {"HSE06": {"Si": {"valence": 0.0, "conduction": 1.13}, "amorphous Si₂N₂O": {"valence": -1.78, "conduction": 3.23}}, "HISS": {"Si": {"valence": 0.0, "conduction": 1.41}, "amorphous Si₂N₂O": {"valence": -2.08, "conduction": 3.8}}, "TASK": {"Si": {"valence": 0.0, "conduction": 1.0}, "amorphous Si₂N₂O": {"valence": -1.65, "conduction": 3.64}}, "r²SCAN": {"Si": {"valence": 0.0, "conduction": 0.76}, "amorphous Si₂N₂O": {"valence": -1.43, "conduction": 2.64}}, "G₀W₀ from HSE06, in the bulk crystal, on HSE06's scale, with no like correction to the defect's levels": {"known_error": "G₀W₀'s edges aren't shown to be better than the hybrids'. It has no vertex terms or vibrations, its gap of Si is 1.41 eV, or 26% over the 1.12 measured at room temperature, and a start from r²SCAN made seven crystals' gaps 6 to 15% narrower.", "Si": {"valence": -0.55, "conduction": 0.86}}}, "binding_energy_eV": {"against a free F atom": {"with both in charge 0": {"HSE06": 5.33, "HISS": 5.47, "r²SCAN": 5.51}, "at the valence edge": {"HSE06": 5.33, "HISS": 5.38, "r²SCAN": 5.51}, "at mid-gap": {"HSE06": 5.33, "HISS": 5.47, "r²SCAN": 5.51}, "at the conduction edge": {"HSE06": 5.14, "HISS": 5.32, "r²SCAN": 5.42}}, "against interstitial F, as found at one place 8.0 Å into the Si": {"at the valence edge, where HSE06 gives that the charge +1": {"HSE06": 2.26, "r²SCAN": 2.47}, "at mid-gap, where HSE06 gives that the charge +1": {"HSE06": 2.82, "r²SCAN": 2.85}, "at the conduction edge, where HSE06 gives that the charge −1": {"HSE06": 2.58, "r²SCAN": 2.74}}}, "reaction_energy_at_mid-gap_eV": {"exchanging atoms with F₂ molecules": {"HSE06": -4.56, "HISS": -4.82, "r²SCAN": -4.65}, "from HF, giving off 1/2 H₂": {"HSE06": -1.65, "HISS": -1.78, "r²SCAN": -1.83}}, "effect on the gap of Si": {"bare, it has a deep level in the gap; with the passivant, it is neutral across the gap": ["HSE06", "HISS", "r²SCAN"]}, "lowest_held_charges_as_the_Fermi_level_rises_through_that_gap": {"bare": {"HSE06": ["0", "−1"], "HISS": ["+1", "0", "−1"], "TASK": ["0", "−1"], "r²SCAN": ["0", "−1"]}, "passivated": {"HSE06": ["0"], "HISS": ["0"], "r²SCAN": ["0"]}}, "charge_transition_levels_eV": {"bare": {"+1/0": {"HSE06": -0.02, "HISS": 0.08, "TASK": -0.29, "r²SCAN": -0.28}, "0/−1": {"HSE06": 0.93, "HISS": 1.26, "TASK": 0.8, "r²SCAN": 0.67}}, "passivated": "No deep level was found."}, "agreement_of_the_functionals": {"spread_of_the_binding_energy_at_mid-gap": "0.18 eV, or 3% of HSE06's binding energy", "all_give_the_reaction_with_the_elements_one_sign": true, "all_give_one_effect_on_the_gap": true}, "bare_at_mid-gap_in_HSE06": [{"charge": "0", "net_spin_moment_mu_B": 1, "atoms": [{"atom": "Si8", "bonds_angstrom": {"Si16": 2.355, "Si17": 2.363, "Si2": 2.436}, "bond_angles_degrees": [107.9, 110.2, 112.4], "iao_charge": -0.03, "iao_charge_in_the_clean_stack": 0.11}], "largest_move_of_a_host_atom_angstrom": {"within 5 Å": 0.08, "beyond": 0.05}, "hirshfeld_spins": {"Si8": 0.55}, "hyperfine_couplings_MHz": [{"atom": "Si8", "isotope": "Si-29", "isotropic": -271.8, "principal_values": [-410.7, -203.6, -201.2]}, {"atom": "Si19", "isotope": "Si-29", "isotropic": -35.5, "principal_values": [-40.5, -33.5, -32.4]}, {"atom": "Si20", "isotope": "Si-29", "isotropic": -30.1, "principal_values": [-33.5, -29.1, -27.8]}, {"atom": "Si2", "isotope": "Si-29", "isotropic": -13.2, "principal_values": [-22.9, -9.0, -7.7]}], "localised_orbitals": [{"eV": -0.29, "spin": "up", "filling": 1.0, "share_on_the_near_atoms": 0.41, "largest_shares": {"Si8": 0.21}}, {"eV": 1.2, "spin": "down", "filling": 0.0, "share_on_the_near_atoms": 0.63, "largest_shares": {"Si8": 0.32, "Si2": 0.05}}], "included_correction_for_periodic_images_eV": 0.0}], "passivated_in_HSE06": [{"charge": "0", "net_spin_moment_mu_B": 0, "atoms": [{"atom": "F245", "bonds_angstrom": {"Si8": 1.61}, "iao_charge": -0.53}, {"atom": "Si8", "bonds_angstrom": {"F245": 1.61, "Si16": 2.36, "Si17": 2.379, "Si2": 2.439}, "bond_angles_degrees": [99.5, 108.5, 109.7, 112.0, 112.7, 114.4], "iao_charge": 0.6, "iao_charge_in_the_clean_stack": 0.11}], "new_bonds_angstrom": {"Si8–F245": 1.61}, "largest_move_of_a_host_atom_angstrom": {"within 5 Å": 0.11, "beyond": 0.02}, "included_correction_for_periodic_images_eV": 0.0, "near_atoms_angstrom": {"F245": [-0.18, 0.08, -0.78], "Si8": [0.18, -0.08, 0.78], "Si2": [2.61, -0.13, 0.63], "Si16": [-0.59, 1.81, 1.97], "Si17": [-0.72, -2.03, 1.8], "O244": [-1.46, -1.5, -2.15], "O240": [-3.0, -0.4, -0.23], "Si208": [-2.6, -0.41, -1.79], "O242": [0.12, 2.39, -2.11], "O226": [-2.22, 1.07, -2.3], "N144": [3.24, -0.46, -0.97], "Si181": [-1.09, 1.92, -3.1], "Si192": [2.76, -1.14, -2.49], "Si19": [1.31, 1.86, 3.32], "Si10": [3.11, 1.92, 1.74], "Si20": [1.14, -2.11, 3.3], "N160": [2.13, 0.08, -3.53], "Si11": [3.15, -1.92, 2.07], "Si205": [-1.11, -2.21, -3.57]}}], "run_times": ["r²SCAN relaxation in our DFT code, 34 runs (243 to 245 atoms): 43 to 576 s each on 16 vCPUs (AMD EPYC, Intel Xeon, Intel Xeon Platinum 8488C).", "search of the defect's forms with the learned potential PET-MAD, 5 runs (243 to 245 atoms): 214 to 425 s each on 16 vCPUs (AMD EPYC).", "r²SCAN single point with a search for lower states in our DFT code, 7 runs (243 to 245 atoms): 87 to 615 s each on 16 vCPUs (AMD EPYC, Intel Xeon).", "r²SCAN rough single points on the proposed forms in our DFT code, 6 runs (243 to 245 atoms): 64 to 172 s each on 16 vCPUs (AMD EPYC, Intel Xeon).", "HSE06 relaxation in our DFT code, 2 runs (244 atoms): 251 to 393 s each on 16 vCPUs (AMD EPYC, Intel Xeon).", "HSE06 single point with a search for lower states in our DFT code, 2 runs (243 to 244 atoms): 364 to 626 s each on 32 vCPUs (AMD EPYC).", "HSE06 relaxation in our DFT code, 3 runs (243 atoms): 19 to 23 s each on one H200.", "HSE06 single point with a search for lower states in our DFT code, 2 runs (243 atoms): 28 to 32 s each on one H200.", "HISS single point with a search for lower states in our DFT code, 3 runs (243 atoms): 45 to 62 s each on one H200.", "HISS single point with a search for lower states in our DFT code (244 atoms): 365 s on 32 vCPUs (AMD EPYC).", "TASK single point with a search for lower states in our DFT code, 4 runs (243 to 244 atoms): 93 to 336 s each on 16 vCPUs (AMD EPYC, Intel Xeon).", "relaxations with a learned potential, and not DFT, 6 runs (244 to 245 atoms): 5 to 11 s each on one shared H100.", "HSE06 single point with a search for lower states in our DFT code, 4 runs (244 to 245 atoms): 30 to 44 s each on one H100.", "HISS single point with a search for lower states in our DFT code (244 atoms): 45 s on one H100.", "HSE06 relaxation in our DFT code, 4 runs (245 atoms): 15 to 29 s each on one H100."]}